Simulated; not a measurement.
{"formula": "K8Na3Tl13", "space_group": "R-3m", "property": "surface energy and work function", "of": {"face": "(0 1 -1 2)", "terminations": ["2 Na, with K at 0.15 Å beneath it as cut", "K, with Tl at 0.38 Å beneath it as cut"]}, "method": {"name": "r²SCAN on a slab", "program": "dft", "known_error": "In our r²SCAN tests, work functions were 0.2 eV too low on average and up to 0.7 (37 faces of 16 crystals), and five elements' mean surface energies within 21% of measurement; compounds' are untested."}, "notes": ["The surface stress is rough: in our test on one face of a metal, it went from 0.8 to 1.9 N/m with the mesh and the thickness.", "The cut breaks 16.0 K–Tl (3.57 to 3.86 Å), 5.3 K–Na (3.64 to 4.10 Å), 5.3 Na–Tl (3.16 to 3.34 Å) and 3.6 K–K (3.86 to 4.00 Å) bonds per nm², for the two new faces together.", "The slab's two sides differ, so its energy and stress are their means, and any pair of numbers is in the order of the terminations.", "The slab is bare and stoichiometric. A learned potential (PET-OMat) chose its cut and starting positions, from which r²SCAN relaxed it, with its middle held. A reconstruction may have been missed, and no other thickness was tried.", "The values leave out spin–orbit coupling."], "caution": "Some of these results are doubtful; see the notes after them.", "values": {"mean_surface_energy_J_per_m2": 0.33, "work_function_eV": [2.4, 2.38], "mean_tensile_surface_stress_averaged_over_directions_N_per_m": 0.2, "outer_atoms_move_out_from_slab_middle_A": [{"Na": 0.04}, {"K": 0.21}]}, "structure": {"cell": {"a": 11.127, "c": 23.388}, "sites": [["K", "6c", 0, 0, 0.2398], ["K", "18h", 0.1334, 0.8666, 0.4143], ["Na", "9d", 0.5, 0, 0.5], ["Tl", "3a", 0, 0, 0], ["Tl", "18h", 0.1085, 0.8915, 0.1057], ["Tl", "18h", 0.165, 0.835, 0.6905]], "relaxed_in": "r²SCAN", "starting_structure": "a calculated one from the Materials Cloud three-dimensional crystals database, as copied in the data set Massive Atomic Diversity", "slab": {"atoms": 48, "thickness_A": 14.9, "surface_cell": {"a": 10.1, "b": 11.13, "gamma": 90.0}}}, "ground_state": {"method": "r²SCAN", "program": "dft", "energy_above_hull_meV_per_atom": 0, "magnetic_order": "none"}, "notes_on_the_results": {"notes": ["The atoms of so soft a crystal can stay where the learned potential left them, with forces under the limit, so the outer atoms' moves are unsure.", "Another cut of this face gives 0.33 J/m²."]}, "run_times": {"this_property": ["The learned potential PET-OMat, first guess at the structure, which DFT may not use (24 atoms): 8 s on 4 vCPUs (AMD EPYC).", "The learned potential PET-OMat, screening and relaxations of candidate slabs, 3 runs (at most 112 atoms): from 1.7 min (1 face) to 5.5 min (13 faces) on 16 vCPUs (AMD EPYC), summing to 9.4 min.", "r²SCAN relaxation in a fixed cell, 6 runs (cell with vacuum): from 80 s (48 atoms, 16 k-points, 6 steps) to 7.6 min (96 atoms, 8 k-points, 11 steps) on 16 vCPUs (AMD EPYC), summing to 19 min.", "r²SCAN single point, 11 runs: from 50 s (24 atoms, 225 k-points) to 4.9 min (96 atoms, 18 k-points, cell with vacuum) on 16 vCPUs (AMD EPYC), summing to 22 min.", "Together these used 14 vCPU-hours.", "These runs were for 6 cuts of its faces together."]}}